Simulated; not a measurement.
{"formula": "Cu5Si", "space_group": "P-62m", "property": "surface energy and work function", "of": {"face": "(1 0 -1 0)", "termination": "half a plane of CuSi, with 2 Cu at 1.26 Å beneath it as cut"}, "method": {"name": "r²SCAN on a slab", "program": "dft", "known_error": "In our r²SCAN tests, work functions were 0.2 eV too low on average and up to 0.7 (37 faces of 16 crystals), and five elements' mean surface energies within 21% of measurement; compounds' are untested."}, "notes": ["The surface stress is rough: in our test on one face of a metal, it went from 0.8 to 1.9 N/m with the mesh and the thickness.", "The cut leaves half of one plane on each side, and a face that ends in a whole plane can have very different values.", "The cut breaks 38.6 Cu–Cu (2.49 to 2.57 Å) and 27.6 Cu–Si (2.51 to 2.54 Å) bonds per nm², for the two new faces together.", "The slab is bare and stoichiometric. A learned potential (PET-OMat) chose its cut and starting positions, from which r²SCAN relaxed it. A reconstruction may have been missed, and no other thickness was tried."], "structure": {"cell": {"a": 4.401, "c": 4.119}, "sites": [["Cu", "2c", "1/3", "2/3", 0], ["Cu", "3g", 0.3264, 0, 0.5], ["Si", "1a", 0, 0, 0]], "relaxed_in": "r²SCAN", "starting_structure": "a calculated one from the Alexandria database", "slab": {"atoms": 48, "thickness_A": 15.2, "surface_cell": {"a": 4.12, "b": 8.8, "gamma": 90.0}}}, "values": {"surface_energy_J_per_m2": 1.51, "work_function_eV": 4.71, "tensile_surface_stress_averaged_over_directions_N_per_m": 1.7, "outer_atoms_move_out_from_slab_middle_A": {"Cu": -0.1, "Si": -0.24}}, "ground_state": {"method": "r²SCAN", "program": "dft", "energy_above_hull_meV_per_atom": 15, "magnetic_order": "none"}, "notes_on_the_results": {"notes": ["Another cut of this face gives 1.58 J/m², as the mean of its two sides."]}, "run_times": {"this_property": ["The learned potential PET-OMat, first guess at the structure, which DFT may not use (6 atoms): 13 s on 4 vCPUs (AMD EPYC).", "The learned potential PET-OMat, screening and relaxations of candidate slabs, 3 runs (at most 112 atoms): from 29 s (1 face) to 2.7 min (13 faces) on 16 vCPUs, summing to 3.9 min.", "r²SCAN relaxation in a fixed cell (24 atoms, 81 k-points, cell with vacuum, 5 steps): 52 s on 4 vCPUs (AMD EPYC 9R45).", "r²SCAN single point, 4 runs: from 9 s (6 atoms, 2,704 k-points) to 91 s (12 atoms, 1,764 k-points) on 4 vCPUs, summing to 4.0 min.", "r²SCAN relaxation in a fixed cell, 3 runs (cell with vacuum, 4 steps): from 50 s (30 atoms, 45 k-points) to 2.4 min (48 atoms, 45 k-points) on 16 vCPUs (Intel Xeon), summing to 4.3 min.", "r²SCAN single point, 3 runs (cell with vacuum): from 87 s (24 atoms, 182 k-points) to 2.9 min (48 atoms, 98 k-points) on 16 vCPUs (Intel Xeon), summing to 6.1 min.", "r²SCAN single point (6 atoms, 3,276 k-points): 2.6 min on 4 vCPUs (Intel Xeon).", "Together these used 4.3 vCPU-hours.", "These runs were for 4 cuts of its faces together."]}}